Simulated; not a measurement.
{"series": "Wet etching by HF, with 3 further water molecules: Ge–OGe(OH)₃, with OH or F on the centre", "what_changes": "the number of F groups on the centre", "about": "These values are gathered from the members' own records, and the series may have further members that aren't given here. A pair of members is compared in the methods that have both. The methods disagree on it if two put it in opposite orders, each by more than any stated margin, and it's otherwise too close to tell if one is within that margin. Signs are counted likewise. A percentage is null where the mean size is within the margin. Agreement between methods doesn't show that they're right.", "quantities": [{"quantity": "the free-energy barrier at 25 °C, in kJ/mol, as the largest rise from the separate reactants, their complex or an intermediate", "methods_and_checks": ["Each cluster is a free molecule, whose name gives the bond that breaks after a dash, or as atoms 1 and 2 of its SMILES, and one step's rate isn't a film's etch rate. The functionals' values are def2-TZVPD single points by PySCF 2.15.1, in SMD water unless another continuum is named, on B3LYP-D4's structures, which a learned potential proposed, and with B3LYP-D4's vibrations. Any CCSD(T) is Psi4 1.11's DLPNO, with MP2's correction to the basis limit and ωB97M-V's solvation. The separate reactants are the cluster alone, and the etchant with its waters, each at 1 mol/L but for water, which is pure. Every method's barrier is along the path whose top is the lowest found by ωB97M-V, though it may start from a minimum beside that path, and every method's highest free energy is on that same path, which needn't be the lowest by the other methods. These calculations missed their check against measurements. ωB97M-V's barriers are 13 kJ/mol (17%) off on average for molecules in water, and order 49 of 53 clearly different pairs rightly, but its differences are about as far off as the measured ones are large. Against films' etch rates it's 27 kJ/mol (30%) off for Si, Ge and their compounds, and 44 (54%) too low for metals' oxides. It orders only 24 of 35 clear pairs of films rightly, and wrongly makes nitride faster than silica in dilute HF, and Ge slower than Si in H₂O₂."], "members": [{"member": "Ge(OH)₃–OGe(OH)₃", "note": "Associative.", "ωB97M-V": 32.7, "PBE0-D3(BJ)": 30.7, "r²SCAN-D4": 22.2, "LC-ωPBE-D3(BJ)": 35.5, "ωB97M-V in C-PCM": 34.0}, {"member": "Ge(OH)₂F–OGe(OH)₃", "note": "Associative.", "ωB97M-V": 20.6, "PBE0-D3(BJ)": 25.0, "LC-ωPBE-D3(BJ)": 24.7, "ωB97M-V in C-PCM": 24.9}, {"member": "Ge(OH)F₂–OGe(OH)₃", "note": "Associative.", "ωB97M-V": 42.7, "PBE0-D3(BJ)": 36.4, "r²SCAN-D4": 38.6, "LC-ωPBE-D3(BJ)": 41.3, "ωB97M-V in C-PCM": 50.8}, {"member": "GeF₃–OGe(OH)₃", "note": "Associative.", "ωB97M-V": 32.7, "PBE0-D3(BJ)": 25.7, "r²SCAN-D4": 30.5, "LC-ωPBE-D3(BJ)": 31.2, "ωB97M-V in C-PCM": 35.5}]}, {"quantity": "the path's highest free energy above the separate reactants at 25 °C, in kJ/mol", "methods_and_checks": ["Each cluster is a free molecule, whose name gives the bond that breaks after a dash, or as atoms 1 and 2 of its SMILES, and one step's rate isn't a film's etch rate. The functionals' values are def2-TZVPD single points by PySCF 2.15.1, in SMD water unless another continuum is named, on B3LYP-D4's structures, which a learned potential proposed, and with B3LYP-D4's vibrations. Any CCSD(T) is Psi4 1.11's DLPNO, with MP2's correction to the basis limit and ωB97M-V's solvation. The separate reactants are the cluster alone, and the etchant with its waters, each at 1 mol/L but for water, which is pure. Every method's barrier is along the path whose top is the lowest found by ωB97M-V, though it may start from a minimum beside that path, and every method's highest free energy is on that same path, which needn't be the lowest by the other methods. These calculations missed their check against measurements. ωB97M-V's barriers are 13 kJ/mol (17%) off on average for molecules in water, and order 49 of 53 clearly different pairs rightly, but its differences are about as far off as the measured ones are large. Against films' etch rates it's 27 kJ/mol (30%) off for Si, Ge and their compounds, and 44 (54%) too low for metals' oxides. It orders only 24 of 35 clear pairs of films rightly, and wrongly makes nitride faster than silica in dilute HF, and Ge slower than Si in H₂O₂."], "members": [{"member": "Ge(OH)₃–OGe(OH)₃", "ωB97M-V": 32.7, "PBE0-D3(BJ)": 30.7, "r²SCAN-D4": 22.2, "LC-ωPBE-D3(BJ)": 35.5, "ωB97M-V in C-PCM": 34.0}, {"member": "Ge(OH)₂F–OGe(OH)₃", "ωB97M-V": 18.1, "PBE0-D3(BJ)": 25.0, "r²SCAN-D4": 9.3, "LC-ωPBE-D3(BJ)": 24.7, "ωB97M-V in C-PCM": 21.4}, {"member": "Ge(OH)F₂–OGe(OH)₃", "ωB97M-V": 20.4, "PBE0-D3(BJ)": 17.3, "r²SCAN-D4": 8.0, "LC-ωPBE-D3(BJ)": 21.2}, {"member": "GeF₃–OGe(OH)₃", "ωB97M-V": 19.1, "PBE0-D3(BJ)": 14.4, "r²SCAN-D4": 12.2, "LC-ωPBE-D3(BJ)": 20.6, "ωB97M-V in C-PCM": 24.4}]}, {"quantity": "the free energy of the whole reaction with the neutral reagent, between separate molecules with no explicit water at 25 °C, in kJ/mol", "methods_and_checks": ["Each cluster is a free molecule, whose name gives the bond that breaks after a dash, or as atoms 1 and 2 of its SMILES, and one step's rate isn't a film's etch rate. The functionals' values are def2-TZVPD single points by PySCF 2.15.1, in SMD water unless another continuum is named, on B3LYP-D4's structures, which a learned potential proposed, and with B3LYP-D4's vibrations. Any CCSD(T) is Psi4 1.11's DLPNO, with MP2's correction to the basis limit and ωB97M-V's solvation. The separate reactants are the cluster alone, and the etchant with its waters, each at 1 mol/L but for water, which is pure.", "Against eight measured equilibria, ωB97M-V's net reactions are 28 kJ/mol (109%) too favourable for the four in which HF replaces a borate's OH, and 6 (47%) off on average for the rest.", "Against the NBS tables (Wagman et al., J. Phys. Chem. Ref. Data 11, Suppl. 2, 1982), ωB97M-V in SMD hydrates a lone HF 14 kJ/mol (43%) too weakly, and a water 4 kJ/mol (16%) too strongly, which by itself makes the side with HF too high."], "members": [{"member": "Ge(OH)₃–OGe(OH)₃", "ωB97M-V": -29.3, "PBE0-D3(BJ)": -27.7, "r²SCAN-D4": -31.4, "LC-ωPBE-D3(BJ)": -28.6, "CCSD(T)": -25.0, "ωB97M-V in C-PCM": -22.6}, {"member": "Ge(OH)₂F–OGe(OH)₃", "ωB97M-V": -21.6, "PBE0-D3(BJ)": -20.6, "r²SCAN-D4": -24.5, "LC-ωPBE-D3(BJ)": -21.1, "CCSD(T)": -17.6, "ωB97M-V in C-PCM": -14.5}, {"member": "Ge(OH)F₂–OGe(OH)₃", "ωB97M-V": -12.0, "PBE0-D3(BJ)": -10.8, "r²SCAN-D4": -14.8, "LC-ωPBE-D3(BJ)": -11.2, "CCSD(T)": -8.1, "ωB97M-V in C-PCM": -4.5}, {"member": "GeF₃–OGe(OH)₃", "ωB97M-V": -7.0, "PBE0-D3(BJ)": -6.4, "r²SCAN-D4": -10.4, "LC-ωPBE-D3(BJ)": -5.6, "CCSD(T)": -4.1, "ωB97M-V in C-PCM": -0.6}], "agreement": {"margin": 4.0, "all methods": {"on_each_member's_sign": {"agree": 3, "disagree": 0, "too_close_to_tell": 1}, "on_each_pair's_order": {"agree": 5, "disagree": 0, "too_close_to_tell": 1}}, "PBE0-D3(BJ) against ωB97M-V": {"on_each_member's_sign": {"agree": 4, "disagree": 0}, "on_each_pair's_order": {"agree": 6, "disagree": 0}, "mean_difference": 1.1, "mean_absolute_difference_as_percent_of_the_mean_size": 6.3, "mean_absolute_difference_in_changes_between_members_as_percent_of_their_mean_size": 4.2}, "r²SCAN-D4 against ωB97M-V": {"on_each_member's_sign": {"agree": 4, "disagree": 0}, "on_each_pair's_order": {"agree": 6, "disagree": 0}, "mean_difference": -2.8, "mean_absolute_difference_as_percent_of_the_mean_size": 16.0, "mean_absolute_difference_in_changes_between_members_as_percent_of_their_mean_size": 5.2}, "LC-ωPBE-D3(BJ) against ωB97M-V": {"on_each_member's_sign": {"agree": 4, "disagree": 0}, "on_each_pair's_order": {"agree": 6, "disagree": 0}, "mean_difference": 0.85, "mean_absolute_difference_as_percent_of_the_mean_size": 4.9, "mean_absolute_difference_in_changes_between_members_as_percent_of_their_mean_size": 3.7}, "CCSD(T) against ωB97M-V": {"on_each_member's_sign": {"agree": 4, "disagree": 0}, "on_each_pair's_order": {"agree": 5, "disagree": 0, "too_close_to_tell": 1}, "mean_difference": 3.78, "mean_absolute_difference_as_percent_of_the_mean_size": 21.6, "mean_absolute_difference_in_changes_between_members_as_percent_of_their_mean_size": 5.6}, "ωB97M-V in C-PCM against ωB97M-V": {"on_each_member's_sign": {"agree": 3, "disagree": 0, "too_close_to_tell": 1}, "on_each_pair's_order": {"agree": 5, "disagree": 0, "too_close_to_tell": 1}, "mean_difference": 6.93, "mean_absolute_difference_as_percent_of_the_mean_size": 39.6, "mean_absolute_difference_in_changes_between_members_as_percent_of_their_mean_size": 4.8}}}]}